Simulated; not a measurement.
{"title": "On fluorinated β-Ga₂O₃(010), with 11.6 F per nm², one Ga atom takes 3 Me₂amd in exchange for the surface's halide", "sort": "ligand exchange", "process": "A model of a step in thermal atomic layer etching. Materials and reagents are varied systematically, so this pair needn't be a known or workable etch.", "surface": "fluorinated β-Ga₂O₃(010), with 11.6 F per nm². The reacting atom is one of the top Ga atoms, chosen for its bonds to F. It starts with 3 F and 2 O as neighbours, of which no F is terminal.", "notation": "Each energy is that of its equation's right side less the left, so it's negative where energy is released. What isn't in square brackets is a gas. Me₂amd is N,N'-dimethylacetamidinate.", "series": [{"series": "On fluorides and fluorinated surfaces, a metal atom takes 3 Me₂amd in exchange for the surface's halide", "what_changes": "the surface", "here": "fluorinated β-Ga₂O₃(010), with 11.6 F per nm²"}, {"series": "On fluorinated β-Ga₂O₃(010), with 11.6 F per nm², one Ga atom takes 3 of an anionic ligand in exchange for the surface's halide", "what_changes": "the ligand", "here": "Me₂amd"}, {"series": "On fluorinated β-Ga₂O₃(010), with 11.6 F per nm², one Ga atom takes one Me₂amd after another", "what_changes": "their number", "here": 3}, {"series": "On fluorides and fluorinated surfaces, a metal atom takes as many Me₂amd as its valence", "what_changes": "the surface", "here": "fluorinated β-Ga₂O₃(010), with 11.6 F per nm²"}], "method": {"slab": "The slab was cut from the bulk crystal, with 6 planes, of which the lowest 2 are held. Some of the top layer's O were each exchanged for two F, at places that were sought with the learned potential PET-MAD and ranked in r²SCAN+rVV10. Its back has the same ending, which is held too. For this record DFT relaxed all but the 48 held atoms of the slab's 136 (Ga₄₈O₅₆F₃₂), in a periodic cell of 11.59 by 12.21 Å at 104° (1.37 nm²) that is 30 Å high.", "dft": "Plane-wave PAW DFT in our DFT code, with a cutoff of 570 eV (around which the plane waves fade out), the Γ point alone, Gaussian smearing of 0.02 eV and a dipole correction. Each gas is one molecule in a box, at the same cutoff. Structures were converged on r²SCAN+rVV10's own forces, to 0.03 eV/Å unless a doubt says otherwise, by our optimiser, in which a learned potential only chooses the next point. Each energy is then a single point with a search for lower electronic states, magnetic ones included. The values in HSE06-D3(BJ), rev-vdW-DF2, RPBE and ωB97M-V are such single points on r²SCAN+rVV10's structures, and not those methods' own minima or saddles. RPBE has no dispersion term, so can put a state that dispersion binds, as it does a large adsorbed molecule, far too high.", "search": "Each changed surface was searched with the potential PET-MAD-S 1.6, learned from r²SCAN without spin, with D3(BJ) added, in 480 to 624 relaxations from random starts, short hot dynamics, ligands placed anew and hops of anions. Only forms in which every ligand is whole and bonded to the reacting atom, and no other metal atom has moved by over 1.6 Å, were counted. Those counts include a deeper search, from new starts and with more moves of anions, for the surface with 2 Me₂amd on its Ga atom and 2 F fewer, the surface with 3 Me₂amd on its Ga atom and 3 F fewer and the surface without its Ga atom and 3 F. The vacancy was also searched without the limit on moves. More starts were then made from these states' forms and their relatives' (with other ligands, or more or fewer, on this slab or a like one), and most were first relaxed and ranked with a second learned potential. Such a start led DFT to the given form of [the surface with 2 Me₂amd on its Ga atom and 2 F fewer]. This record's counts and times leave out that ranking, and the starts that weren't kept. Molecules' shapes and spins were searched with the learned potential OrbMol-v2. DFT relaxed the lowest one or few of each, and its own lowest is given. A lower form may exist."}, "known_errors": ["This sort missed our check against the temperatures at which chlorosilanes and TiCl₄ begin to etch fluoride powders, which tests only an order. Over 17 cases, the energy of an atom's whole removal from one flat face in r²SCAN+rVV10 put 28 of 38 like pairs (74%) in the measured order, where the mark was 75% and chance gives 50%. Those cases rest on seven slabs, and no other ligand or sort of surface was tested.", "A search with twice the effort and another seed led DFT to a form of one of the changed surfaces over 0.1 eV lower in 11 of 46 repeated cases (by up to 1.33 eV). Those repeats were made without any deeper search. On halides, slabs with 1.5 to 2.1 times the atoms changed 12 cases' energies by 0.076 eV on average (2.1% of their mean size), and by at most 0.22. VASP, on the same structures and where it found the same total moments, changed 26 cases' energies by 0.035 eV on average (1.3% of their mean size), and by at most 0.18. A finer k-mesh changed 24 cases' energies by 0.007 eV on average (0.2% of their mean size), and by at most 0.08.", "With two or more ligands on the atom, one search alone can miss a far lower form. ", "Molecules and crystals passed our check of the changes between like cases, against measured or tabulated enthalpies, which include the vibrations that these energies lack. r²SCAN+rVV10's mean errors, with their shares of the enthalpies' mean size, were 0.17 eV (5%) for 19 sublimations of halides, 0.10 eV (9%) for 13 gaseous dimers and adducts, 0.31 eV (33%) for 9 gas reactions that each exchange two to four F for Cl (half of it from InF₃ alone) and 0.33 eV (35%) for 4 reactions that form gaseous acetylacetonates. In the first two groups its values mostly lie above the enthalpies. On r²SCAN+rVV10's structures the four shares were 4, 8, 50 and 52% in HSE06-D3(BJ); 11, 10, 39 and 46% in rev-vdW-DF2; 43, 42, 41 and 53% in RPBE; 4, 5, 35 and 24% in ωB97M-V.", "Energies are electronic ones, extrapolated to no smearing, with no zero-point, thermal or entropy terms and no spin–orbit coupling. They hold for this slab and coverage, and the slab's size wasn't varied for this case.", "These are differences between minima. No barrier was calculated, nor any decomposition of the ligands, and each gas is the one written molecule, though some would condense or form larger ones."], "doubts": ["Some of these results are doubtful; see the notes after them."], "values": [{"quantity": "energy to take up the last ligand from its acid", "definition": "[the surface with 2 Me₂amd on its Ga atom and 2 F fewer] + H(Me₂amd) → [the surface with 3 Me₂amd on its Ga atom and 3 F fewer] + HF", "eV": {"r²SCAN+rVV10": 0.96, "HSE06-D3(BJ)": 0.52, "rev-vdW-DF2": 0.54, "RPBE": 0.44, "ωB97M-V": 0.88}, "agreement": "The 4 methods with dispersion agree on the sign, and span 0.44 eV, or 46% of r²SCAN+rVV10's value. RPBE, without dispersion, has the same sign as r²SCAN+rVV10."}, {"quantity": "energy for the atom to leave with its ligands", "definition": "[the surface with 3 Me₂amd on its Ga atom and 3 F fewer] → [the surface without its Ga atom and 3 F] + Ga(Me₂amd)₃", "eV": {"r²SCAN+rVV10": 5.47, "HSE06-D3(BJ)": 5.3, "rev-vdW-DF2": 4.82, "RPBE": 1.74, "ωB97M-V": 5.71}, "agreement": "The 4 methods with dispersion agree on the sign, and span 0.89 eV, or 16% of r²SCAN+rVV10's value. RPBE, without dispersion, has the same sign as r²SCAN+rVV10."}, {"quantity": "energy for the atom to leave as its plain halide", "definition": "[the starting surface] → [the surface without its Ga atom and 3 F] + GaF₃", "eV": {"r²SCAN+rVV10": 4.97, "HSE06-D3(BJ)": 4.35, "rev-vdW-DF2": 3.98, "RPBE": 2.21, "ωB97M-V": 4.9}, "agreement": "The 4 methods with dispersion agree on the sign, and span 0.99 eV, or 20% of r²SCAN+rVV10's value. RPBE, without dispersion, has the same sign as r²SCAN+rVV10."}, {"quantity": "energy of the whole removal from this site", "definition": "[the starting surface] + 3 H(Me₂amd) → [the surface without its Ga atom and 3 F] + Ga(Me₂amd)₃ + 3 HF", "eV": {"r²SCAN+rVV10": 5.04, "HSE06-D3(BJ)": 4.31, "rev-vdW-DF2": 4.09, "RPBE": 3.03, "ωB97M-V": 5.01}, "agreement": "The 4 methods with dispersion agree on the sign, and span 0.95 eV, or 19% of r²SCAN+rVV10's value. RPBE, without dispersion, has the same sign as r²SCAN+rVV10."}, {"quantity": "energy of the vacancy's healing", "definition": "[the surface without its Ga atom and 3 F] → [the surface without its Ga atom and 3 F, with its other metal atoms free to change sites]", "eV": {"r²SCAN+rVV10": -1.22, "HSE06-D3(BJ)": -1.05, "rev-vdW-DF2": -0.94, "RPBE": -0.64, "ωB97M-V": -1.12}, "agreement": "The 4 methods with dispersion agree on the sign, and span 0.28 eV, or 23% of r²SCAN+rVV10's value. RPBE, without dispersion, has the same sign as r²SCAN+rVV10."}], "notes": ["In the search for the surface with 2 Me₂amd on its Ga atom and 2 F fewer, the learned potential met a form 0.39 eV below the given one, in which a ligand was no longer bonded to the reacting atom, and which DFT didn't calculate. That form was passed over, so the state may be metastable.", "In the search for the surface with 3 Me₂amd on its Ga atom and 3 F fewer, the learned potential met a form 1.14 eV below its own lowest, in which a ligand broke up or bonded to another atom than a metal's, and which DFT didn't calculate. That form was passed over, so the state may be metastable.", "With 3 Me₂amd, the Ga atom has moved 3.4 Å from its site, and is already partly removed.", "The energies of leaving and removal are to the vacancy at the atom's own site. Adding the energy of healing gives them once its neighbours have moved."], "states": {"about": "All of these are r²SCAN+rVV10's, unless a key names another method. An atom's number is its place in the cell, and a bonded neighbour is any atom within about 1.3 times the sum of the covalent radii. A slab's gap and edges are those of the whole thin slab at its k-points, surface states and underside included, so they aren't the material's own. Where a molecule has no bound empty level, its LUMO is a state of its box. The dipole is the whole cell's, and is positive where its positive end is on top. Numbers differ from state to state. Positions are those of the reacting atom, its ligands and their bonded neighbours, or of the atoms around a vacancy, with the vacuum along +z.", "each": [{"state": "the starting surface", "formula": "Ga₄₈O₅₆F₃₂", "bonded_neighbours_Å": {"Ga125": "O102 1.85, O116 1.87, F109 1.93, F131 1.94, F129 1.98"}, "bonds_that_tie_it_to_the_surface_Å": {"Ga125": [1.85, 1.87, 1.93, 1.94, 1.98]}, "bader_charges_e": {"Ga125": 2.11}, "gap_eV": {"r²SCAN+rVV10": 3.34, "HSE06-D3(BJ)": 4.58}, "band_edges_from_the_vacuum_eV": {"r²SCAN+rVV10": {"highest_filled": -8.92, "lowest_empty": -5.59}, "HSE06-D3(BJ)": {"highest_filled": -9.83, "lowest_empty": -5.24}}, "dipole_e_Å": 0.0, "positions_Å": "O102 4.33 -0.01 13.62; F109 5.69 2.14 14.81; O116 2.88 2.11 14.84; Ga125 4.26 0.91 15.23; F129 5.79 0.00 16.08; F131 2.89 0.00 16.27"}, {"state": "the surface with 2 Me₂amd on its Ga atom and 2 F fewer", "formula": "Ga₄₈C₈H₁₈N₄O₅₆F₃₀", "other_starts_relaxed_by_dft_lie_higher_by_eV": [0.3, 0.33, 0.47, 0.5, 0.5, 0.59, 0.61], "bonded_neighbours_Å": {"Ga125": "O116 1.90, O102 2.01, F109 2.05, F129 2.09, N139 2.08, N154 2.10"}, "bonds_that_tie_it_to_the_surface_Å": {"Ga125": [1.9, 2.01, 2.05, 2.09]}, "ligands'_bonds_to_metal_atoms_Å": ["Me₂amd: N135–Ga127 2.06, N139–Ga125 2.08, N139–Ga127 2.08", "Me₂amd: N150–Ga118 1.89, N154–Ga125 2.10"], "rise_from_its_starting_place_Å": 0.3, "bader_charges_e": {"Ga125": 2.0, "N135": -1.33, "N139": -1.2, "N150": -1.31, "N154": -1.28, "sum over the ligands": -0.79}, "gap_eV": {"r²SCAN+rVV10": 2.1, "HSE06-D3(BJ)": 3.05}, "dipole_e_Å": 1.63}, {"state": "the surface with 3 Me₂amd on its Ga atom and 3 F fewer", "formula": "Ga₄₈C₁₂H₂₇N₆O₅₆F₂₉", "other_starts_relaxed_by_dft_lie_higher_by_eV": [0.07, 0.19, 0.43], "bonded_neighbours_Å": {"Ga124": "N164 1.93, N134 1.94, N153 1.96, N149 2.16, N138 2.19, C136 2.48, C151 2.50"}, "bonds_that_tie_it_to_the_surface_Å": {"Ga124": "none"}, "ligands'_bonds_to_metal_atoms_Å": ["Me₂amd: N134–Ga124 1.94, N138–Ga124 2.19", "Me₂amd: N149–Ga124 2.16, N149–Ga126 2.04, N153–Ga124 1.96", "Me₂amd: N164–Ga124 1.93, N168–Ga117 1.89"], "rise_from_its_starting_place_Å": 2.82, "bader_charges_e": {"Ga124": 1.78, "N134": -1.35, "N138": -1.32, "N149": -1.22, "N153": -1.35, "N164": -1.33, "N168": -1.32, "sum over the ligands": -1.25}, "gap_eV": {"r²SCAN+rVV10": 2.05, "HSE06-D3(BJ)": 3.01}, "band_edges_from_the_vacuum_eV": {"r²SCAN+rVV10": {"highest_filled": -4.79, "lowest_empty": -2.74}, "HSE06-D3(BJ)": {"highest_filled": -5.37, "lowest_empty": -2.36}}, "dipole_e_Å": 2.11, "positions_Å": "Ga117 4.03 3.08 15.05; Ga124 2.62 1.82 18.05; Ga126 2.82 -0.11 14.93; N134 4.34 1.83 18.94; C135 5.72 1.55 18.63; C136 3.92 2.35 20.09; C137 4.86 2.66 21.21; N138 2.62 2.56 20.10; C139 1.94 3.16 21.23; H140 5.86 1.54 17.55; H141 6.39 2.31 19.03; H142 6.04 0.57 18.99; H143 5.55 1.84 21.36; H144 4.33 2.87 22.14; H145 5.47 3.54 20.95; H146 1.96 2.52 22.12; H147 2.35 4.14 21.51; H148 0.89 3.32 20.97; N149 2.75 -0.05 16.97; C150 3.88 -0.91 17.45; C151 1.54 -0.41 17.63; C152 0.93 -1.73 17.54; N153 1.12 0.58 18.34; C154 -0.05 0.55 19.21; H155 4.80 -0.57 17.00; H156 3.73 -1.96 17.18; H157 3.97 -0.82 18.53; H158 0.16 -1.87 18.30; H159 1.67 -2.53 17.58; H160 0.44 -1.82 16.56; H161 0.03 -0.28 19.92; H162 -0.07 1.48 19.77; H163 -0.96 0.45 18.62; N164 2.02 3.48 17.30; C165 0.65 3.89 17.60; C166 2.99 4.38 17.23; C167 2.80 5.75 17.77; N168 4.16 3.95 16.72; C169 5.40 4.55 17.23; H170 -0.01 3.04 17.47; H171 0.31 4.67 16.92; H172 0.55 4.26 18.63; H173 3.61 6.42 17.49; H174 2.71 5.70 18.86; H175 1.87 6.16 17.39; H176 5.47 5.61 17.04; H177 5.47 4.37 18.30; H178 6.25 4.05 16.76"}, {"state": "H(Me₂amd)", "formula": "C₄H₁₀N₂", "other_starts_relaxed_by_dft_lie_higher_by_eV": [0.05], "bonded_neighbours_Å": {"H1": "N2 1.00"}, "bader_charges_e": {"H1": 0.39, "N6": -1.24}}, {"state": "HF", "formula": "HF", "bonded_neighbours_Å": {"H1": "F2 0.92"}, "bader_charges_e": {"H1": 0.72, "F2": -0.72}}, {"state": "the surface without its Ga atom and 3 F", "formula": "Ga₄₇O₅₆F₂₉", "other_starts_relaxed_by_dft_lie_higher_by_eV": [0.31], "bonded_neighbours_Å": {"Ga125": "F129 1.74, O103 1.90, O102 1.94, O115 1.96, O113 2.07", "O115": "Ga117 1.78, Ga99 1.89, Ga125 1.96", "O102": "Ga81 1.84, Ga98 1.87, Ga125 1.94", "Ga117": "F131 1.72, F110 1.94, O115 1.78, O90 1.88", "F129": "Ga125 1.74", "F127": "Ga124 1.72", "Ga97": "O112 1.91, O101 1.92, O85 1.93, O105 2.07, O73 2.13, F110 1.94", "Ga124": "F127 1.72, F109 1.87, O114 1.83, O101 1.87"}, "gap_eV": {"r²SCAN+rVV10": 3.19, "HSE06-D3(BJ)": 4.46}, "dipole_e_Å": -0.48, "positions_Å": "Ga97 4.27 13.74 13.60; O102 1.35 11.76 13.66; O115 -0.17 13.72 14.86; Ga117 1.11 14.94 15.05; Ga124 4.48 10.82 15.21; Ga125 -0.06 11.77 14.98; F127 4.19 11.77 16.62; F129 -0.16 11.69 16.72"}, {"state": "Ga(Me₂amd)₃", "formula": "GaC₁₂H₂₇N₆", "other_starts_relaxed_by_dft_lie_higher_by_eV": [0.13], "bonded_neighbours_Å": {"Ga1": "N17 2.06, N6 2.06, N36 2.06, N32 2.06, N21 2.06, N2 2.06, C19 2.49, C34 2.49, C4 2.49"}, "bader_charges_e": {"Ga1": 1.86, "N2": -1.32, "N6": -1.32, "N17": -1.32, "N21": -1.32, "N32": -1.32, "N36": -1.32}, "homo_lumo_gap_eV": {"r²SCAN+rVV10": 4.08, "HSE06-D3(BJ)": 4.32}, "positions_Å": "Ga1 10.18 9.94 10.07; N2 9.35 9.02 8.43; C3 8.11 8.86 7.71; C4 10.43 8.28 8.24; C5 10.60 7.27 7.14; N6 11.35 8.53 9.15; C7 12.68 7.99 9.09; H8 7.38 9.55 8.12; H9 7.69 7.85 7.81; H10 8.20 9.08 6.64; H11 10.80 6.28 7.56; H12 11.47 7.54 6.53; H13 9.73 7.21 6.50; H14 12.70 6.89 9.10; H15 13.24 8.31 8.20; H16 13.24 8.33 9.96; N17 11.61 10.96 11.13; C18 12.26 11.06 12.41; C19 11.70 11.90 10.20; C20 12.62 13.07 10.30; N21 10.88 11.66 9.19; C22 10.87 12.40 7.96; H23 12.05 10.15 12.98; H24 11.92 11.91 13.00; H25 13.36 11.14 12.32; H26 12.54 13.73 9.44; H27 13.66 12.73 10.38; H28 12.40 13.64 11.21; H29 10.56 13.44 8.09; H30 11.84 12.39 7.44; H31 10.15 11.93 7.28; N32 9.38 8.78 11.58; C33 9.48 7.49 12.20; C34 8.39 9.64 11.78; C35 7.31 9.48 12.80; N36 8.46 10.67 10.95; C37 7.62 11.82 11.05; H38 10.35 6.98 11.79; H39 8.61 6.85 12.01; H40 9.61 7.55 13.29; H41 7.33 10.33 13.49; H42 6.32 9.50 12.32; H43 7.41 8.56 13.37; H44 7.74 12.36 12.01; H45 6.55 11.58 10.95; H46 7.87 12.52 10.25"}, {"state": "GaF₃", "formula": "GaF₃", "bonded_neighbours_Å": {"Ga1": "F4 1.72, F2 1.72, F3 1.72"}, "bader_charges_e": {"Ga1": 2.07, "F4": -0.69}}, {"state": "the surface without its Ga atom and 3 F, with its other metal atoms free to change sites", "formula": "Ga₄₇O₅₆F₂₉", "other_starts_relaxed_by_dft_lie_higher_by_eV": [0.27, 0.5], "bonded_neighbours_Å": {"Ga124": "O112 1.88, O114 1.89, O102 1.91, O103 1.95, F127 1.94", "O114": "Ga116 1.81, Ga124 1.89, Ga99 1.94", "O102": "Ga81 1.82, Ga98 1.89, Ga124 1.91", "Ga116": "F130 1.72, F126 1.92, O114 1.81, O90 1.85", "F127": "Ga125 1.87, Ga124 1.94", "Ga97": "O85 1.89, O111 1.89, O101 1.93, O105 2.02, O73 2.20, F126 1.94", "Ga98": "O86 1.87, O112 1.88, O102 1.89, O107 1.96, O74 1.98", "Ga125": "F128 1.86, F127 1.87, F110 1.90, F109 1.90, O103 2.02, O104 2.03"}, "gap_eV": {"r²SCAN+rVV10": 3.37, "HSE06-D3(BJ)": 4.61}, "dipole_e_Å": -0.31}]}, "notes_on_the_results": {"doubts": ["In the surface with 3 Me₂amd on its Ga atom and 3 F fewer no anion ties that atom to the surface, and GaC₁₂H₂₇N₆ is held as a cation, with a Bader charge of +0.5. So that state is an ion pair, and not an adsorbed neutral molecule."]}, "run_times": ["r²SCAN+rVV10 relaxation in our DFT code, with the learned potential PET-MAD choosing the steps, 19 runs (132 to 178 atoms): 33 to 474 s each on 16 vCPUs (AMD EPYC, AMD EPYC 9755, Intel Xeon).", "r²SCAN+rVV10 single point in our DFT code, with a search for lower electronic states, 19 runs (132 to 178 atoms): 56 to 431 s each on 16 vCPUs (AMD EPYC, AMD EPYC 9755, Intel Xeon).", "search for low forms with the learned potential PET-MAD and D3(BJ), 7 runs (132 to 178 atoms): 1,832 to 6,895 s each on 16 vCPUs (AMD EPYC, Intel Xeon).", "search for low forms with the learned potential PET-MAD and D3(BJ), 3 runs (132 to 136 atoms): 1,759 to 1,982 s each on 32 vCPUs (AMD EPYC, Intel Xeon).", "rev-vdW-DF2 single point in our DFT code, with a search for lower electronic states, 5 runs (132 to 178 atoms): 44 to 161 s each on 16 vCPUs (AMD EPYC, AMD EPYC 9755, Intel Xeon).", "RPBE single point in our DFT code, with a search for lower electronic states, 5 runs (132 to 178 atoms): 32 to 128 s each on 16 vCPUs (AMD EPYC, AMD EPYC 9755, Intel Xeon).", "HSE06-D3(BJ) single point in our DFT code, with a search for lower electronic states, 3 runs (132 to 136 atoms): 14 to 20 s each on one H200.", "ωB97M-V single point in our DFT code, with a search for lower electronic states, 3 runs (132 to 136 atoms): 28 to 46 s each on one H200.", "HSE06-D3(BJ) single point in our DFT code, with a search for lower electronic states (164 atoms): 29 s on one H100.", "ωB97M-V single point in our DFT code, with a search for lower electronic states (164 atoms): 55 s on one H100.", "HSE06-D3(BJ) single point in our DFT code, with a search for lower electronic states (178 atoms): 557 s on 16 vCPUs (Intel Xeon).", "ωB97M-V single point in our DFT code, with a search for lower electronic states (178 atoms): 1,466 s on 16 vCPUs (AMD EPYC).", "search for a molecule's low forms with the learned potential OrbMol-v2, 4 runs (2 to 46 atoms): 16 to 519 s each on 8 vCPUs (AMD EPYC).", "r²SCAN+rVV10 relaxation of a molecule in our DFT code, with the learned potential OrbMol-v2 choosing the steps, 6 runs (2 to 46 atoms): 12 to 159 s each on 16 vCPUs (AMD EPYC, Intel Xeon).", "r²SCAN+rVV10 single point of a molecule in our DFT code, with a search for lower electronic states, 4 runs (2 to 16 atoms): 29 to 47 s each on 8 vCPUs (AMD EPYC).", "rev-vdW-DF2 single point of a molecule in our DFT code, with a search for lower electronic states, 3 runs (2 to 16 atoms): 18 to 47 s each on 8 vCPUs (AMD EPYC).", "RPBE single point of a molecule in our DFT code, with a search for lower electronic states, 3 runs (2 to 16 atoms): 9 to 29 s each on 8 vCPUs (AMD EPYC).", "HSE06-D3(BJ) single point of a molecule in our DFT code, with a search for lower electronic states, 2 runs (16 to 46 atoms): 27 to 387 s each on 16 vCPUs (AMD EPYC, Intel Xeon).", "ωB97M-V single point of a molecule in our DFT code, with a search for lower electronic states (16 atoms): 129 s on 16 vCPUs (AMD EPYC).", "HSE06-D3(BJ) single point of a molecule in our DFT code, with a search for lower electronic states, 2 runs (2 to 4 atoms): 19 to 23 s each on 8 vCPUs (AMD EPYC).", "ωB97M-V single point of a molecule in our DFT code, with a search for lower electronic states, 2 runs (2 to 4 atoms): 61 to 66 s each on 8 vCPUs (AMD EPYC).", "r²SCAN+rVV10 single point of a molecule in our DFT code, with a search for lower electronic states, 2 runs (46 atoms): 120 to 147 s each on 16 vCPUs (AMD EPYC, Intel Xeon).", "rev-vdW-DF2 single point of a molecule in our DFT code, with a search for lower electronic states (46 atoms): 56 s on 16 vCPUs (AMD EPYC).", "RPBE single point of a molecule in our DFT code, with a search for lower electronic states (46 atoms): 41 s on 16 vCPUs (Intel Xeon).", "a run of our DFT code that needed more memory (46 atoms): 143 s on 16 vCPUs (AMD EPYC).", "ωB97M-V single point of a molecule in our DFT code, with a search for lower electronic states (46 atoms): 381 s on 32 vCPUs (Intel Xeon)."]}